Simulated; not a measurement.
{"formula": "LaPuN2I", "space_group": "P2_1/m", "property": "electric field gradients and quadrupole couplings", "method": {"name": "r²SCAN", "program": "dft", "known_error": "In our tests on 74 crystals, none a known magnet or with a U, 83 quadrupole couplings lay typically 10% from the measured ones, but small ones can be far off, and in four salts with nearly degenerate d orbitals Fe's Mössbauer splittings were mostly 1.6 to 3 times too large."}, "notes": ["The gradients are for atoms at rest. Vzz is the tensor's principal value of largest size. A coupling is the size of eQVzz/h, for the isotope's tabulated quadrupole moment Q (Stone, IAEA, INDC(NDS)-0833, 2021). A site's number counts its element's sites in the structure's order.", "Spin–orbit coupling is left out, which can move the gradients at and beside Pu and I. In our tests it moved some heavy elements' by next to nothing, and Bi's in Bi₂Se₃ by over half.", "The remaining notes are on the crystal's structure and ground state.", "A partly filled 5f shell has several states in r²SCAN, and a calculation can end in one that is up to 0.1 eV per atom above the lowest, with another gap and another ranking of the magnetic orders.", "r²SCAN puts the filled 5f levels of plutonium too high and the empty ones too low, so the real gap may be much wider than r²SCAN's, as it was by 1.5 to 2 eV in our tests of three dioxides.", "r²SCAN can choose the wrong magnetic order, or give one to a crystal that really has none."], "caution": "The crystal's structure or ground state is in some doubt; see the notes after the results.", "structure": {"cell": {"a": 7.492, "b": 4.216, "c": 8.073, "beta": 106.62}, "sites": [["La", "2e", 0.1587, 0.25, 0.4203], ["Pu", "2e", 0.1348, 0.25, 0.9107], ["N", "2e", 0.9787, 0.25, 0.1048], ["N", "2e", 0.9948, 0.25, 0.6387], ["I", "2e", 0.5388, 0.25, 0.2469]], "relaxed_in": "r²SCAN", "starting_structure": "a calculated one from the Alexandria database"}, "values": {"sites": {"La": {"Vzz_1e21_V_per_m2": 11.4, "asymmetry": 0.35, "isotope": "139La", "quadrupole_coupling_size_MHz": 56.7, "highest_NQR_line_MHz": 12.0}, "Pu": {"Vzz_1e21_V_per_m2": null}, "N1": {"Vzz_1e21_V_per_m2": 1.8, "asymmetry": 0.15, "isotope": "14N", "quadrupole_coupling_size_MHz": 0.89, "highest_NQR_line_MHz": 0.7}, "N2": {"Vzz_1e21_V_per_m2": 1.93, "asymmetry": 0.22, "isotope": "14N", "quadrupole_coupling_size_MHz": 0.955, "highest_NQR_line_MHz": 0.767}, "I": {"Vzz_1e21_V_per_m2": -8.35, "asymmetry": 0.21, "Vzz_axis": "along b", "isotope": "127I", "quadrupole_coupling_size_MHz": 139, "highest_NQR_line_MHz": 41.3}}}, "ground_state": {"method": "r²SCAN", "program": "dft", "energy_above_hull_meV_per_atom": 0, "magnetic_order": "antiferromagnetic"}, "notes_on_the_results": {"notes": ["In 10²¹ V/m², Vzz comes out as +56.5 (asymmetry 0.19) at Pu. That isn't given as a value, since the f shell may be partly filled, and this calculation can't be relied on for which of its orbitals are filled.", "By Löwdin's projections, I's p orbital along the axis of Vzz holds 1.82 electrons, and the two across it 1.74 each on average. These counts move charge from anions to cations, so they compare only between sites with like neighbours, and to about 0.03 electron. In our tests an imbalance of under 0.2 electron followed the gradient poorly.", "The gradients are those of the magnetic state, whose order, uneven filling of the orbitals or slight distortion can give a site a gradient or an asymmetry that the structure's symmetry forbids. Where it makes a site's atoms differ, the largest is given. Vzz runs from −8.35 to −7.26 at I, from +1.53 to +1.80 at N1 and from +1.78 to +1.93 at N2. An NQR line leaves out the hyperfine field of that order, which would split it.", "The remaining notes are on the crystal's structure and ground state.", "The ground state's moments on plutonium are the spins alone, without the orbital moments that spin–orbit coupling brings. The real moments on plutonium, and their order, may be quite different, or they may vanish.", "In its magnetic order, a distortion strains the crystal by up to 0.4% and shifts atoms by up to 0.03 Å, which is averaged out in the structure that is given.", "The ground state's band edges weren't searched for again with spin–orbit coupling, so its gap with that may be too wide."]}, "run_times": {"this_property": ["r²SCAN single point with electric field gradients (40 atoms, 60 k-points, spin-polarised): 18 min on 16 vCPUs (Intel Xeon).", "r²SCAN single point (40 atoms, 60 k-points, spin-polarised): 23 min on 16 vCPUs (Intel Xeon).", "Together these used 11 vCPU-hours."]}}